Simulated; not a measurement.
{"title": "CH₃* → CH₂* + H*, at the two atoms of one dimer (Si–CH₃ and bare Si) on otherwise H-covered 3C-SiC(001)-2×1", "sort": "decomposition of an adsorbed fragment", "process": "epitaxy on 3C-SiC from the vapour, or its doping, pretreatment or contamination", "equation": "CH₃* → CH₂* + H*", "surface": "H-covered 3C-SiC(001)-2×1: rows of dimers, eight to a cell, on the face that ends in Si. Each dangling bond bears H, except at the reacting site. The site is the two atoms of one dimer (Si and Si), of which the first bears CH₃ and the second nothing. What it costs to uncover a site isn't counted. In the equation, * marks a group on the surface.", "series": [{"series": "decomposition of an adsorbed fragment, as the crystal changes (reaction: CH₃* → CH₂* + H*; face: (001)-2×1; cover of the other sites: H; site: the two atoms of one dimer; other atom's group: nothing)", "what_changes": "the crystal", "here": "3C-SiC, at the two atoms of one dimer (Si–CH₃ and bare Si)"}, {"series": "decomposition of an adsorbed fragment, as the reaction changes (crystal: 3C-SiC; face: (001)-2×1; cover of the other sites: H; site: the two atoms of one dimer; other atom's group: nothing)", "what_changes": "the reaction", "here": "CH₃* → CH₂* + H*, at the two atoms of one dimer (Si–CH₃ and bare Si)"}], "method": {"slab": "The slab has 7 atomic layers, and was built at the bulk's r²SCAN+rVV10 lattice constants. Its lowest two layers are held, as is the underside's ending of H on dimers. The top's reconstruction and cover were chosen, and weren't tested against others. For this record DFT relaxed all but the 48 held atoms of the slab's 146 (Si₆₄C₄₉H₃₃), in a periodic cell of 12.31 by 12.31 Å at 90° (1.52 nm²) that is 22.5 Å high.", "dft": "Plane-wave PAW DFT in our DFT code, with a cutoff of 510 eV (around which the plane waves fade out), a 2×2 mesh of k-points shifted from Γ by 0.5 and 0.5 of a step, Gaussian smearing of 0.02 eV and a dipole correction. Structures were converged on r²SCAN+rVV10's own forces, to 0.03 eV/Å unless a doubt says otherwise, by our optimiser, in which a learned potential only chooses the next point. Each energy is then a single point with a search for lower electronic states, magnetic ones included. The values in HSE06-D3(BJ), rev-vdW-DF2, RPBE and ωB97M-V are such single points on r²SCAN+rVV10's structures, and not those methods' own minima or saddles. RPBE has no dispersion term, so can put a state that dispersion binds, as it does a large adsorbed molecule, far too high.", "search": "Paths were searched with the potential PET-MAD (PET-MAD-S 1.6, learned from r²SCAN without spin), with D3(BJ) added. From 1 choice of reacting atoms it relaxed 96 poses with the bonds half made, tried to climb from 4 of them to saddles, and drove the bonds from 10 other starts, and found 11 paths, repeats included. One of the lowest paths was then tried in DFT. Each saddle has a negative curvature in DFT, and was followed down on both sides. A lower path, or another reaction altogether, may exist.", "zero_point_terms": "They are harmonic, from the vibrations of 10 atoms at and around the reacting bonds, with all the others held. Each is for r²SCAN+rVV10's own states, and needn't suit a method whose value is between others.", "warnings": "The optimiser's points go through the program's interface for dynamics, which can warn of a trajectory's energy whenever the search jumps to an unrelated structure. A real change of electronic state at a given structure shows against its single point, and is then listed as a doubt."}, "known_errors": ["This sort of step missed our check against measurements. Against a barrier that we estimated from the measured lifetime of SiH₃ on Si(001) and an assumed prefactor, with zero-point terms added and the lowest of our mechanisms, r²SCAN+rVV10 was 0.34 eV too low (36% of its size). On the same structures the error was 0.34 eV (37%) in HSE06-D3(BJ), 0.53 eV (56%) in rev-vdW-DF2, 0.40 eV (43%) in RPBE.", "In 94 random steps of this kind, a second search with two to four times the tries found a path more than 0.1 eV lower, or one with no barrier, in 6, where barriers averaged 1.0 eV. Six slower ones hadn't ended, and neither search can find a mechanism that wasn't among its routes.", "On our structures, mostly of non-metals, VASP's single points repeated 133 of r²SCAN+rVV10's barriers to 0.008 eV on average (1% of their mean size), and 159 reaction energies to 0.012 eV (1%). A finer k-mesh moved such values by under 0.01 eV on average (under 1%), and by 0.17 eV at most.", "Energies are electronic ones, extrapolated to no smearing, with no zero-point, thermal or entropy terms and no spin–orbit coupling. They hold for this slab and coverage, and the slab's size wasn't varied for this case."], "reacting_bonds": {"site_and_mechanism": "the group's H moves to a surface Si atom that is bonded to its site", "bonds_to_form": ["H145–Si12"], "bonds_to_break": ["C143–H145"]}, "outcome": "One saddle was found on the path.", "values": [{"quantity": "barrier", "definition": "The energy of the saddle less that of the surface before the step.", "eV": {"r²SCAN+rVV10": 2.31, "HSE06-D3(BJ)": 2.33, "rev-vdW-DF2": 2.23, "RPBE": 2.26, "ωB97M-V": 2.49}, "agreement": "The slab's 4 methods with dispersion span 0.26 eV, or 11% of r²SCAN+rVV10's value.", "zero_point_term_to_add_eV": {"r²SCAN+rVV10": -0.21}}, {"quantity": "reverse barrier", "definition": "The energy of the saddle less that of the path's end.", "eV": {"r²SCAN+rVV10": 1.76, "HSE06-D3(BJ)": 1.75, "rev-vdW-DF2": 1.61, "RPBE": 1.6, "ωB97M-V": 1.93}, "agreement": "The slab's 4 methods with dispersion span 0.32 eV, or 18% of r²SCAN+rVV10's value.", "zero_point_term_to_add_eV": {"r²SCAN+rVV10": -0.08}}, {"quantity": "reaction energy", "definition": "The energy of the path's end less that of the surface before the step. It's negative where the step releases energy. The product is the minimum in which this path ends, and may not be the lowest.", "eV": {"r²SCAN+rVV10": 0.55, "HSE06-D3(BJ)": 0.58, "rev-vdW-DF2": 0.63, "RPBE": 0.66, "ωB97M-V": 0.56}, "agreement": "The slab's 4 methods with dispersion agree on the sign, and span 0.08 eV, or 15% of r²SCAN+rVV10's value. RPBE, without dispersion, has the same sign as r²SCAN+rVV10.", "zero_point_term_to_add_eV": {"r²SCAN+rVV10": -0.13}}], "rate_constants": {"about": "log₁₀ of rates in s⁻¹ over one saddle at one site, by harmonic transition-state theory. Each takes its method's energies, and r²SCAN+rVV10's quantum vibrations of the atoms that the zero-point terms cover, with those under 50 cm⁻¹ raised to that. The spread is that of the methods with dispersion. It isn't the whole error, since tunnelling, other paths, anharmonic motion and the other atoms' entropy are left out. None is given where a barrier is too low for the theory, or from a molecule that the method binds by under 3kT. They haven't been checked against measurements, and aren't rates of growth or etching.", "tables": [{"of": "From the surface before the step over the saddle.", "rates": [{"celsius": 1100, "log10_per_second": {"r²SCAN+rVV10": 5.6, "HSE06-D3(BJ)": 5.5, "rev-vdW-DF2": 5.9, "RPBE": 5.8, "ωB97M-V": 4.9}, "spread_in_decades": 1.0}, {"celsius": 1350, "log10_per_second": {"r²SCAN+rVV10": 6.9, "HSE06-D3(BJ)": 6.8, "rev-vdW-DF2": 7.1, "RPBE": 7.0, "ωB97M-V": 6.3}, "spread_in_decades": 0.8}, {"celsius": 1600, "log10_per_second": {"r²SCAN+rVV10": 7.8, "HSE06-D3(BJ)": 7.7, "rev-vdW-DF2": 8.0, "RPBE": 7.9, "ωB97M-V": 7.3}, "spread_in_decades": 0.7}]}, {"of": "Backwards from the path's end over the saddle.", "rates": [{"celsius": 1100, "log10_per_second": {"r²SCAN+rVV10": 6.9, "HSE06-D3(BJ)": 7.0, "rev-vdW-DF2": 7.5, "RPBE": 7.5, "ωB97M-V": 6.3}, "spread_in_decades": 1.2}, {"celsius": 1350, "log10_per_second": {"r²SCAN+rVV10": 7.9, "HSE06-D3(BJ)": 7.9, "rev-vdW-DF2": 8.4, "RPBE": 8.4, "ωB97M-V": 7.3}, "spread_in_decades": 1.1}, {"celsius": 1600, "log10_per_second": {"r²SCAN+rVV10": 8.6, "HSE06-D3(BJ)": 8.6, "rev-vdW-DF2": 9.0, "RPBE": 9.0, "ωB97M-V": 8.1}, "spread_in_decades": 0.9}]}]}, "states": {"about": "All of these are r²SCAN+rVV10's, unless a key names another method. An atom's number is its place in the cell, and a bonded neighbour is any atom within about 1.3 times the sum of the covalent radii, which at a saddle can be a mere contact. Energies count from the surface before the step, with any arriving gas far away. An imaginary wavenumber is from DFT's curvature along a direction that the optimiser's model gave, so its size is a lower limit. Stiff vibrations are the harmonic ones above 1300 cm⁻¹, of the atoms around the reacting bonds alone. Bader's charges are left out where their basins were doubtful, and on a slab with covalent bonds between like atoms, where their signs can mislead. Löwdin's are on another scale, and are too positive by the electrons that their orbitals miss, as their mean shows. Atoms' moments are Hirshfeld's. A slab's gap and edges are those of the whole thin slab at its k-points, surface states and underside included, so they aren't the material's own. Those points omit Γ, so they can overstate even the slab's gap, and serve only to compare states. The dipole is the whole cell's, and is positive where its positive end is on top.", "in_order": [{"state": "the surface before the step", "is": "a minimum", "energy_eV": 0.0, "lengths_Å": {"H145–Si12": 3.33, "C143–H145": 1.09}, "stiff_vibrations_per_cm": [1444, 1457, 3039, 3113, 3126], "bonded_neighbours_Å": {"Si12": "C24 1.89, C28 1.89, Si11 2.38", "C143": "H144 1.09, H146 1.09, H145 1.09, Si11 1.88", "H145": "C143 1.09"}, "loewdin_charges_e": {"Si12": 0.47, "C143": -0.75, "H145": 0.22, "mean of all atoms": 0.04}, "moments_muB": {"cell": 1.0, "Si12": 0.57}, "gap_eV": {"r²SCAN+rVV10": 1.57, "HSE06-D3(BJ)": 1.97}, "band_edges_from_the_vacuum_eV": {"r²SCAN+rVV10": {"highest_filled": -4.91, "lowest_empty": -3.34}, "HSE06-D3(BJ)": {"highest_filled": -5.14, "lowest_empty": -3.18}}, "dipole_e_Å": 0.2}, {"state": "the path's start", "is": "a minimum", "energy_eV": 0.0, "lengths_Å": {"H145–Si12": 3.33, "C143–H145": 1.09}}, {"state": "the saddle", "is": "a saddle", "energy_eV": 2.31, "lengths_Å": {"H145–Si12": 1.73, "C143–H145": 1.6}, "angles_deg": {"C143–H145–Si12": 116}, "imaginary_wavenumber_per_cm": 1800, "stiff_vibrations_per_cm": [1324, 1347, 3089, 3181], "bonded_neighbours_Å": {"Si12": "H145 1.73, C24 1.88, C28 1.88, Si11 2.31", "C143": "H146 1.09, H144 1.09, Si11 1.87", "H145": "Si12 1.73"}, "loewdin_charges_e": {"Si12": 0.56, "C143": -0.63, "H145": 0.03, "mean of all atoms": 0.04}, "moments_muB": {"cell": 1.0, "C143": 0.44, "Si12": 0.26}, "gap_eV": {"r²SCAN+rVV10": 1.68, "HSE06-D3(BJ)": 2.21}, "dipole_e_Å": 0.21}, {"state": "the path's end", "is": "a minimum", "energy_eV": 0.55, "lengths_Å": {"H145–Si12": 1.49, "C143–H145": 3.84}, "stiff_vibrations_per_cm": [1374, 2198, 3126, 3216], "bonded_neighbours_Å": {"Si12": "H145 1.49, C28 1.88, C24 1.88, Si11 2.40", "C143": "H144 1.08, H146 1.08, Si11 1.82", "H145": "Si12 1.49"}, "loewdin_charges_e": {"Si12": 0.65, "C143": -0.6, "H145": -0.08, "mean of all atoms": 0.04}, "moments_muB": {"cell": 1.0, "C143": 0.64}, "gap_eV": {"r²SCAN+rVV10": 2.06, "HSE06-D3(BJ)": 2.65}, "dipole_e_Å": 0.19}]}, "structures": {"about": "Positions in Å of the reacting groups and the atoms that hold them, with the vacuum along +z. The slab is periodic in its plane, so two bonded atoms may be printed a cell apart. The minima and saddles are r²SCAN+rVV10's.", "the path's start": "Si11 6.52 6.16 13.84; Si12 8.90 6.16 13.77; C24 9.23 4.60 12.75; C28 9.23 7.71 12.75; C143 5.87 6.16 15.60; H144 5.26 5.27 15.82; H145 6.72 6.16 16.29; H146 5.26 7.04 15.82", "the saddle": "Si11 6.55 6.16 13.71; Si12 8.86 6.16 13.71; C24 9.24 4.58 12.76; C28 9.24 7.74 12.76; C143 6.74 6.16 15.57; H144 6.60 5.25 16.15; H145 8.33 6.16 15.36; H146 6.60 7.06 16.15", "the path's end": "Si11 6.49 6.16 13.81; Si12 8.89 6.16 13.78; C24 9.21 4.61 12.76; C28 9.21 7.70 12.76; C143 5.77 6.16 15.48; H144 5.61 5.24 16.04; H145 9.59 6.16 15.09; H146 5.61 7.07 16.04"}, "run_times": ["relaxations with the learned potential PET-MAD and D3(BJ) (146 atoms): 45 s on 8 vCPUs (AMD EPYC).", "search for the step's paths with the learned potential PET-MAD and D3(BJ) (146 atoms): 1,725 s on 16 vCPUs (AMD EPYC).", "r²SCAN+rVV10 relaxation in our DFT code, with the learned potential PET-MAD choosing the steps (146 atoms): 591 s on 16 vCPUs (Intel Xeon).", "r²SCAN+rVV10 single point in our DFT code, with a search for lower electronic states, 4 runs (146 atoms): 227 to 623 s each on 16 vCPUs (AMD EPYC 9755, Intel Xeon).", "r²SCAN+rVV10 search for saddles and their ends in our DFT code, with the learned potential PET-MAD choosing the steps (146 atoms): 2,095 s on 16 vCPUs (Intel Xeon).", "rev-vdW-DF2 single point in our DFT code, with a search for lower electronic states (146 atoms): 223 s on 16 vCPUs (AMD EPYC).", "RPBE single point in our DFT code, with a search for lower electronic states (146 atoms): 150 s on 16 vCPUs (AMD EPYC 9755).", "HSE06-D3(BJ) single point in our DFT code, with a search for lower electronic states (146 atoms): 19 s on one H100.", "ωB97M-V single point in our DFT code, with a search for lower electronic states (146 atoms): 68 s on one H100.", "rev-vdW-DF2 single points on 2 structures in our DFT code, with a search for lower electronic states (146 atoms): 300 s on 16 vCPUs (Intel Xeon 6975P-C).", "RPBE single points on 2 structures in our DFT code, with a search for lower electronic states (146 atoms): 289 s on 16 vCPUs (AMD EPYC 9755).", "HSE06-D3(BJ) single points on 2 structures in our DFT code, with a search for lower electronic states (146 atoms): 46 s on one H100.", "ωB97M-V single points on 2 structures in our DFT code, with a search for lower electronic states (146 atoms): 128 s on one H100.", "r²SCAN+rVV10 force constants by finite differences in our DFT code, 3 runs (146 atoms): 1,977 to 4,234 s each on 16 vCPUs (Intel Xeon, Intel Xeon 6975P-C)."]}